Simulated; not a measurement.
{"material": "amorphous Sn₅₇In₂₂Zn₁₁Ga₁₀ oxide", "nominal_atomic_percent": {"Ga": 3.66, "In": 8.06, "O": 63.37, "Sn": 20.88, "Zn": 4.03}, "how_its_cells_were_made": "The learned potential PET-MAD-S 1.6 cooled 6 melts of about 101 atoms (starting temperature 3500 to 3600 K) at 76 to 80 K/ps, with its pressure corrected to DFT's, to 45% of their starting temperature, and then to 300 K in a few ps. VASP, in r²SCAN+rVV10 without spin, then relaxed each glass's atoms and volume at 0 K. Springs kept the hot anions from pairing. So fast a quench leaves more disorder than a real glass has, and the composition may really crystallise or unmix.", "cell": "Number 2 of 6. One cell's values scatter about the glass's.", "atoms_in_the_cell": {"Ga": 4, "In": 8, "O": 64, "Sn": 21, "Zn": 4}, "structure": {"method": "A learned potential's quench, last relaxed in r²SCAN+rVV10 by our DFT code.", "cubic_cell_side_angstrom": 10.857, "positions_angstrom": {"Ga": [[9.34, 5.78, 0.54], [2.1, 9.99, 0.81], [7.8, 2.4, 5.28], [6.8, 8.92, 7.23]], "In": [[5.12, 5.07, 4.91], [3.96, 8.68, 5.37], [3.36, 1.83, 4.41], [7.99, 0.62, 8.42], [5.11, 8.52, 10.22], [2.28, 4.48, 2.76], [5.65, 3.02, 7.82], [9.43, 3.27, 8.28]], "O": [[2.2, 3.56, 0.87], [4.12, 2.17, 6.5], [0.93, 2.23, 9.97], [5.89, 0.99, 8.38], [8.25, 9.97, 6.85], [6.5, 4.13, 9.41], [9.0, 3.97, 1.08], [2.98, 0.86, 9.08], [7.92, 6.52, 10.19], [2.82, 6.2, 1.72], [3.75, 6.73, 4.36], [5.52, 9.78, 6.25], [10.31, 1.41, 1.34], [2.83, 5.03, 6.53], [9.54, 8.21, 4.8], [5.01, 2.35, 0.16], [9.15, 5.28, 4.78], [9.94, 1.23, 8.05], [7.19, 1.33, 1.42], [3.93, 3.8, 3.76], [6.5, 4.3, 1.74], [0.19, 3.87, 6.98], [7.72, 2.57, 7.1], [9.55, 10.46, 2.94], [4.04, 9.36, 8.62], [8.66, 6.43, 2.19], [1.68, 2.98, 5.06], [10.32, 4.62, 9.73], [1.56, 8.58, 4.87], [3.02, 0.71, 1.03], [1.66, 0.53, 3.82], [1.04, 5.62, 4.15], [5.64, 7.34, 1.3], [0.32, 5.46, 1.2], [0.94, 9.69, 7.57], [9.49, 7.82, 8.14], [6.91, 9.01, 9.06], [10.31, 7.33, 10.59], [9.45, 2.64, 4.39], [1.04, 8.66, 1.84], [9.12, 10.42, 10.03], [8.25, 8.92, 1.07], [3.34, 3.63, 8.74], [6.53, 6.34, 3.79], [7.13, 7.19, 6.74], [0.21, 6.5, 6.68], [0.47, 3.27, 2.83], [3.2, 8.45, 0.55], [3.1, 7.57, 6.94], [1.1, 9.89, 10.17], [5.58, 4.97, 6.99], [10.33, 0.28, 5.23], [4.92, 1.09, 3.32], [6.8, 3.72, 4.53], [7.41, 0.75, 4.72], [8.74, 5.33, 7.69], [4.32, 9.25, 3.39], [8.31, 2.21, 9.88], [5.72, 9.96, 0.7], [7.14, 9.16, 3.85], [5.15, 6.72, 9.1], [3.27, 10.65, 5.83], [1.73, 6.8, 9.38], [1.5, 1.3, 7.07]], "Sn": [[8.67, 8.44, 9.93], [1.93, 6.62, 5.61], [10.71, 6.29, 8.68], [1.26, 10.5, 5.77], [1.39, 7.08, 0.56], [5.09, 0.77, 1.38], [9.07, 6.8, 6.19], [4.0, 7.62, 2.37], [7.08, 3.14, 0.27], [7.21, 7.81, 2.43], [2.21, 3.17, 7.05], [8.73, 0.09, 1.09], [6.88, 5.88, 8.49], [4.22, 0.22, 7.61], [7.77, 4.84, 3.16], [10.81, 4.07, 4.92], [8.67, 10.07, 4.87], [0.76, 0.49, 8.83], [0.12, 3.35, 0.69], [10.73, 1.32, 3.37], [3.03, 2.39, 10.37]], "Zn": [[2.25, 8.6, 8.52], [0.13, 8.48, 3.48], [3.83, 5.84, 8.02], [5.82, 10.55, 4.24]]}}, "density": {"method": "The volume that VASP's r²SCAN+rVV10 gave after the learned potential's quench.", "known_error": "It was 4% from the measured density (root mean square) in 45 oxide glasses and dense films.", "g_per_cm3": 6.46}, "thermal_conductivity": {"method": "Calculated by the harmonic theory of Allen and Feldman, in r²SCAN+rVV10 without spin, by our plane-wave PAW DFT code. That relaxed the cell's atoms again at its volume, to 0.003 eV/Å, and found its force constants by perturbation theory, at 500 eV and Γ. They were interpolated to 4×4×4 wavevectors, with the long-ranged forces of the Born charges. A mode's diffusivity sums its couplings to the others by the heat flux, and we gave that sum's delta function a Gaussian's standard deviation of 1.1 meV, which is four spacings of the lower half of the modes. The modes have Bose–Einstein statistics, and the structure is frozen at every temperature. Anharmonicity, the long free paths of sound waves, any electrons' heat and a film's interfaces are left out.", "known_error": "It usually reads low, and it failed its check on films. For about 55 bulk oxide glasses at room temperature, it gave a median 0.8 of the measured value, and 0.65 to 1.1 for eight in ten. About a quarter of those were measured as diffusivities, which we multiplied by our own heat capacities. For 19 oxide and nitride films the median was 0.8 too, but that range was 0.5 to 1.6, and it predicted the changes between one laboratory's films no better than assuming none. In–Zn and In–Ga–Zn oxides read 0.45 to 0.75, and no oxide of Hf or Zr could be checked. Other temperatures are nearly unchecked, and the cold values can be much lower still, as Si₃N₄'s was at 100 K.", "at_300_k_w_per_m_k": 0.783, "along_x_y_and_z_at_300_k_w_per_m_k": [0.755, 0.816, 0.778], "by_temperature_w_per_m_k": {"100 K": 0.427, "150 K": 0.567, "200 K": 0.666, "250 K": 0.735, "300 K": 0.783, "400 K": 0.842, "500 K": 0.875, "600 K": 0.894}}, "dielectric_response": {"method": "Perturbation theory in r²SCAN+rVV10 by our DFT code, on a shifted 2×2×2 mesh, with the ions' part from the harmonic modes at Γ. One soft mode can dominate that part in a cell.", "known_error": "These weren't themselves checked against measurements. In 356 oxide cells both constants were a median 2% above those of a method in VASP, whose static constant erred by about 25% against measured oxides. That one was 1.6 to 1.8 times too high for five of nine films with much La or Zr, and only 0.4 to 0.6 of the four highest measured constants, those of Nb₂O₅, SrTa₂O₆, LaLuO₃ and a bismuth borate.", "electronic_dielectric_constant": 4.28, "static_dielectric_constant": 16.5, "mean_born_charges_e": {"Ga": 2.9, "In": 3.39, "O": -2.08, "Sn": 4.06, "Zn": 2.26}}, "run_times": ["r²SCAN+rVV10 relaxation, perturbation theory with a field and Allen–Feldman sums in our DFT code (101 atoms): 707 s on 16 vCPUs (AMD EPYC)."]}